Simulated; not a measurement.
{"formula": "Sr3Pt2Sn7", "space_group": "Cmmm", "property": "relaxed structure and formation energy", "method": {"name": "r²SCAN", "program": "dft", "known_error": "On alloys and other crystals with few anions or none in our tests, it missed measured formation enthalpies by 0.05 eV per atom and volumes by 1.5% on average. Its competing phases and elements may have used any of our builds. Put on one zero, their energies agreed within 0.13 meV per atom in nine of ten, but about one magnetic run in fifty ended in another state."}, "notes": ["A learned potential took the relaxation's first steps, and DFT finished it. No distortion of lower symmetry was looked for, except any that an order of spins or orbitals brings, so the crystal may be unstable against one.", "The values with spin–orbit coupling rest on a further run, with no atom moved. All the others leave it out.", "The hull is built from a list of measured and predicted phases of these elements, in the same method. Most of those were relaxed by a learned potential and then loosely by DFT, which in a few left the potential's cell as it was.", "In our tests the cohesive energies of 22 transition metals missed by 0.4 eV per atom on average, and a compound carries its elements' errors in proportion.", "The states at the Fermi level are averaged over about 0.1 eV.", "A label such as Sr1 counts that element's sites, in the structure's order.", "The formation energy is relative to fcc Sr (ferromagnetic in r²SCAN, unlike the real metal; the moments lower that metal by about 8 meV per Sr atom), fcc Pt and grey Sn.", "Our list of phases has no other structure of this formula, so none was compared.", "r²SCAN puts grey tin, the reference for Sn, about 0.1 eV per atom too far below white tin, the metal (against the real difference in Mehl et al., arXiv:2010.07168). So a metal's formation energy can be about 0.1 eV too high for each Sn atom, as our fit to measured intermetallics also finds, with a wide scatter. That changes its energy above the hull only where elemental Sn is a competing phase."], "structure": {"cell": {"a": 4.723, "b": 28.755, "c": 4.771}, "sites": [["Sr", "2a", 0, 0, 0], ["Sr", "4j", 0, 0.3194, 0.5], ["Pt", "4i", 0, 0.1302, 0], ["Sn", "2c", 0.5, 0, 0.5], ["Sn", "4i", 0, 0.2211, 0], ["Sn", "4i", 0, 0.4148, 0], ["Sn", "4j", 0, 0.0852, 0.5]], "relaxed_in": "r²SCAN", "before_relaxation": {"source": "a calculated one from the Alexandria database", "space_group": "Cmmm", "cell": {"a": 4.774, "b": 28.884, "c": 4.781}, "sites": [["Sr", "2a", 0, 0, 0], ["Sr", "4j", 0, 0.3191, 0.5], ["Pt", "4i", 0, 0.1305, 0], ["Sn", "2c", 0.5, 0, 0.5], ["Sn", "4i", 0, 0.2217, 0], ["Sn", "4i", 0, 0.4149, 0], ["Sn", "4j", 0, 0.0848, 0.5]]}}, "values": {"formation_energy_eV_per_atom": -0.647, "energy_above_hull_meV_per_atom": 43, "cohesive_energy_eV_per_atom": 3.94, "band_gap_eV": 0.0, "states_at_fermi_level_per_eV_per_atom": 0.48, "unenhanced_sommerfeld_coefficient_mJ_per_K2_per_mol_of_atoms": 1.12, "density_g_per_cm3": 7.61, "volume_Å3_per_atom": 27.0, "magnetic_order": "none", "formation_energy_with_spin_orbit_eV_per_atom": -0.638, "band_gap_with_spin_orbit_eV": 0.0, "states_at_fermi_level_with_spin_orbit_per_eV_per_atom": 0.46, "dimensions_of_bonding": 3, "is_polar": false, "nearest_neighbours_Å": {"Pt–Sn": 2.62, "Sr–Sn": 3.36}, "neighbours": {"Sr1": "12 Sn (4 at 3.36, 4 at 3.40 and 4 at 3.42 Å)", "Sr2": "10 Sn at 3.55 to 3.70 Å and 4 Pt at 3.66 Å", "Pt": "5 Sn (1 at 2.62, 2 at 2.69 and 2 at 2.71 Å) and 5 Sr (4 at 3.66 and 1 at 3.74 Å)", "Sn1": "4 Sr at 3.36 Å and 8 Sn (4 at 3.40 and 4 at 3.42 Å) [cuboctahedron]", "Sn2": "1 Pt at 2.62 Å, 2 Sn at 2.89 Å and 6 Sr (4 at 3.55 and 2 at 3.70 Å)", "Sn3 and Sn4": "2 Pt at 2.69 to 2.71 Å (123° apart), 6 Sn at 3.36 to 3.42 Å and 4 Sr at 3.40 to 3.63 Å [distorted cuboctahedron]"}, "lowest_mixture_of_other_formulas": [{"formula": "SrPtSn3", "space_group": "I4mm", "share_of_atoms": 0.417, "formation_energy_eV_per_atom": -0.648, "structure_is_by_analogy": true}, {"formula": "SrPtSn2", "space_group": "Cmcm", "share_of_atoms": 0.333, "formation_energy_eV_per_atom": -0.806, "structure_is_by_analogy": true}, {"formula": "SrSn2", "space_group": "P6_3mc", "share_of_atoms": 0.25, "formation_energy_eV_per_atom": -0.604, "structure_is_by_analogy": true}], "energy_above_that_mixture_meV_per_atom": 43}, "notes_on_the_results": {"notes": ["The relaxed crystal is itself among the listed phases, one from Alexandria.", "No moments survive from a start with parallel spins."]}, "run_times": {"relaxation_and_ground_state": ["The learned potential PET-MAD, first guess at the structure, which DFT may not use (12 atoms): 13 s on 4 vCPUs (AMD EPYC).", "r²SCAN single point, 3 runs (12 atoms): from 21 s (30 k-points, spin-polarised) to 55 s (120 k-points, spin-polarised, light settings) on 4 vCPUs, summing to 1.8 min.", "r²SCAN single point (12 atoms, 432 k-points): 17 s on 16 vCPUs (AMD EPYC).", "r²SCAN relaxation (12 atoms, 120 k-points, 5 steps): 16 s on 16 vCPUs (AMD EPYC).", "r²SCAN single point with band energies (12 atoms, 160 k-points, bands at 150 k-points): 18 s on 16 vCPUs (AMD EPYC).", "r²SCAN single point with density of states (12 atoms, 72 k-points, 576-point k-mesh for the density of states): 13 s on 16 vCPUs (AMD EPYC).", "r²SCAN+SOC single point with density of states (12 atoms, 72 k-points, 576-point k-mesh for the density of states): 36 s on 16 vCPUs (AMD EPYC).", "Together these used 35 vCPU-minutes."]}}